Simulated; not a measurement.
{"formula": "Sr4Zn2GaSi5", "space_group": "P-6m2", "property": "Bader charges", "method": {"name": "r²SCAN, with Bader's analysis of the density", "program": "our DFT code", "known_error": "In our tests on over 100 crystals, our DFT code's and VASP's mean charges of an element differed by 0.01 e in the median, and by about 0.3 e at most, in perchlorates, where our DFT code's match a calculation with all the electrons."}, "notes": ["Sites are numbered by element in the order of the structure's list, and are given only where an element's atoms differ by 0.05 e or more.", "A Bader charge is not an oxidation state: in a salt it's usually smaller, and in an alloy it also counts how the atoms share the space.", "Our own script averages the atoms' charges, and gives any maximum of the density on a bond between two like atoms of a non-metal or metalloid to those atoms.", "Electrons between the atoms, as in an electride, count as an atom's unless the density has a maximum there."], "values": {"mean_charges_e": {"Sr": 1.37, "Zn": -0.32, "Ga": -0.43, "Si": -0.88}, "charges_of_unlike_sites_e": {"Si1": -0.86, "Si2": -0.69, "Si3": -0.67, "Si4": -1.09}, "mean_basin_volumes_Å3": {"Sr": 19.8, "Zn": 21.0, "Ga": 24.3, "Si": 27.6}}, "structure": {"cell": {"a": 4.193, "c": 18.646}, "sites": [["Sr", "2g", 0, 0, 0.1306], ["Sr", "2g", 0, 0, 0.3749], ["Zn", "2h", "1/3", "2/3", 0.2525], ["Ga", "1e", "2/3", "1/3", 0], ["Si", "1c", "1/3", "2/3", 0], ["Si", "1d", "1/3", "2/3", 0.5], ["Si", "1f", "2/3", "1/3", 0.5], ["Si", "2i", "2/3", "1/3", 0.2518]], "relaxed_in": "r²SCAN", "starting_structure": "a calculated one, made by putting other elements into a structure from the Materials Project or the Crystallography Open Database and relaxing it with the learned potential PET-OMat"}, "ground_state": {"method": "r²SCAN", "program": "our DFT code", "energy_above_hull_meV_per_atom": 42, "magnetic_order": "none"}, "run_times": {"this_property": ["Our DFT code, r²SCAN single point with Bader charges (12 atoms, 432 k-points): 35 s on 4 vCPUs (AMD EPYC)."]}}